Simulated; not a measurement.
{"formula": "PbFeGe3O7(OH)2·H2O", "space_group": "P2_1/m", "property": "magnetic ground state among collinear orders", "method": {"name": "r²SCAN+U (U = 2.5 eV on Fe)", "program": "dft", "known_error": "On oxides and halides with a U in our tests, it told rightly whether a magnet has a net moment or is an antiferromagnet in 158 of 184, missed measured ordered moments by 0.3 μB on average, and gave an order to 10 of 11 that really have none. Its competing phases and elements may have used any of our builds. Put on one zero, their energies agreed within 0.13 meV per atom in nine of ten, but about one magnetic run in fifty ended in another state."}, "notes": ["The moments are spins alone, and a site's is that within a sphere whose radius is about 0.4 of its atom's shortest bond.", "A label such as O3 counts that element's sites, in the structure's order.", "The values with spin–orbit coupling rest on a further run, with no atom moved and the spins started along c. All the others leave it out.", "In our tests on oxides, the gap in r²SCAN with a U missed measured ones by 0.5 eV on average, and was about as often too wide as too narrow.", "With spin–orbit coupling a gap in r²SCAN+U is usually too narrow, so it needn't be nearer the real one than the gap without."], "caution": "Some of these results are doubtful; see the notes after them.", "structure": {"cell": {"a": 5.414, "b": 13.59, "c": 5.91, "beta": 111.95}, "sites": [["Pb", "2e", 0.3234, 0.25, 0.149], ["Fe", "2a", 0, 0, 0], ["Ge", "2d", 0.5, 0, 0.5], ["Ge", "4f", 0.0023, 0.629, 0.4639], ["O", "2e", 0.0735, 0.25, 0.4739], ["O", "2e", 0.6835, 0.25, 0.9559], ["O", "4f", 0.1387, 0.1129, 0.8514], ["O", "4f", 0.1596, 0.0616, 0.3749], ["O", "4f", 0.3468, 0.6111, 0.5999], ["O", "4f", 0.3965, 0.5565, 0.1893], ["H", "4f", 0.3457, 0.6906, 0.1447], ["H", "4f", 0.4552, 0.0601, 0.867]], "relaxed_in": "r²SCAN+U (U = 2.5 eV on Fe)", "starting_structure": "a calculated one from the Materials Project"}, "values": {"magnetic_order": "antiferromagnetic", "kind_of_order_is_decided_in_this_method": true, "net_moment_μB_per_formula_unit": 0.0, "site_moments_μB": {"Fe": [3.45, -3.45], "O3": [0.03, -0.03]}, "with_spin_orbit": {"sizes_of_spin_moments_μB": {"Fe": 3.45}}, "without_it_on_the_same_k_points": {"sizes_of_spin_moments_μB": {"Fe": 3.45}}, "list_of_orders": [{"order": "the ground state's order (spins opposed in none of the Fe–Fe pairs at 5.41 Å, all at 5.91 Å and all at 6.79 Å)", "energy_meV_per_magnetic_atom": -2.3}, {"order": "spins opposed in none of the Fe–Fe pairs at 5.41 Å, all at 5.91 Å and half at 6.79 Å", "energy_meV_per_magnetic_atom": -2.3}, {"order": "spins opposed in none of the Fe–Fe pairs at 5.41 Å, all at 5.91 Å and none at 6.79 Å", "energy_meV_per_magnetic_atom": -2.3}, {"order": "spins opposed in all of the Fe–Fe pairs at 5.41 Å, all at 5.91 Å and all at 6.79 Å", "energy_meV_per_magnetic_atom": -1.8}, {"order": "parallel spins", "energy_meV_per_magnetic_atom": 0}]}, "ground_state": {"method": "r²SCAN+U", "program": "dft", "energy_above_hull_meV_per_atom": 0}, "notes_on_the_results": {"notes": ["By their coarse meshes of k-points, the list's energies can be several meV off.", "Spins are parallel out to 5.41 Å, and opposed in all of the Fe–Fe pairs at 5.91 Å and in all at 6.35 Å.", "This is the lowest state found from 13 collinear starts. The list's distances and energies, per Fe, are from rougher runs with fewer k-points, on the structure relaxed from parallel spins. With the full k-points, and relaxed only where that promised a gain, this state lies 2.3 meV per Fe below parallel spins. Relaxing this order promised next to no gain, so its structure is the one to which the parallel start relaxed. The list leaves out further states, from −1.8 up.", "The electrons with a U may settle in several states, and this is the lowest that a search found in this cell.", "The ground state's band edges weren't searched for again with spin–orbit coupling, so its gap with that may be too wide."]}}